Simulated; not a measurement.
{"formula": "NiRh5Zn4", "space_group": "P4/mmm", "property": "Bader charges", "method": {"name": "r²SCAN, with Bader's analysis of the density", "program": "our DFT code", "known_error": "In our tests on over 100 crystals, our DFT code's and VASP's mean charges of an element differed by 0.01 e in the median, and by about 0.3 e at most, in perchlorates, where our DFT code's match a calculation with all the electrons."}, "notes": ["Sites are numbered by element in the order of the structure's list, and are given only where an element's atoms differ by 0.05 e or more.", "A Bader charge is not an oxidation state: in a salt it's usually smaller, and in an alloy it also counts how the atoms share the space.", "Our own script averages the atoms' charges, and gives any maximum of the density on a bond between two like atoms of a non-metal or metalloid to those atoms.", "Electrons between the atoms, as in an electride, count as an atom's unless the density has a maximum there.", "The remaining notes are on the crystal's structure and ground state.", "r²SCAN can give a metal moments that are too large, or that the real one lacks, and can choose the wrong order."], "caution": "The crystal's structure or ground state is in some doubt; see the notes after the results.", "structure": {"cell": {"a": 2.976, "c": 14.863}, "sites": [["Ni", "1a", 0, 0, 0], ["Rh", "1d", 0.5, 0.5, 0.5], ["Rh", "2h", 0.5, 0.5, 0.0957], ["Rh", "2h", 0.5, 0.5, 0.2979], ["Zn", "2g", 0, 0, 0.1981], ["Zn", "2g", 0, 0, 0.3992]], "relaxed_in": "r²SCAN", "starting_structure": "a calculated one from the Alexandria database"}, "values": {"mean_charges_e": {"Ni": 0.31, "Rh": -0.43, "Zn": 0.46}, "charges_of_unlike_sites_e": {"Rh1": -0.47, "Rh2": -0.36, "Rh3": -0.47}, "mean_basin_volumes_Å3": {"Ni": 10.2, "Rh": 15.9, "Zn": 10.4}}, "ground_state": {"method": "r²SCAN", "program": "our DFT code", "energy_above_hull_meV_per_atom": 19, "magnetic_order": "ferromagnetic", "kind_of_order_is_decided_in_this_method": false}, "notes_on_the_results": {"notes": ["The remaining notes are on the crystal's structure and ground state.", "The magnetic order is undecided, since the lowest states are too close to rank with confidence."]}, "run_times": {"this_property": ["Our DFT code, r²SCAN single point with Bader charges (10 atoms, 676 k-points, spin-polarised): 1.8 min on 4 vCPUs (AMD EPYC)."]}}